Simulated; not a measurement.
{"formula": "(O2)BiF6", "space_group": "P-1", "property": "magnetic ground state among collinear orders", "method": {"name": "r²SCAN+rVV10", "program": "dft", "known_error": "On insulators without a U in our tests, it told rightly whether a magnet has a net moment or is an antiferromagnet in 124 of 135, missed measured ordered moments by 0.4 μB on average, and gave an order to 9 of 22 that really have none. Its competing phases and elements may have used one too. Put on one zero, their energies agreed within 0.13 meV per atom in nine of ten, but about one magnetic run in fifty ended in another state."}, "notes": ["The moments are spins alone, and a site's is that within a sphere whose radius is about 0.4 of its atom's shortest bond.", "A label such as O2 counts that element's sites, in the structure's order.", "The values with spin–orbit coupling rest on a further run, with no atom moved and the spins started along c. All the others leave it out."], "caution": "Some of these results are doubtful; see the notes after them.", "structure": {"cell": {"a": 5.064, "b": 6.444, "c": 7.522, "alpha": 88.91, "beta": 95.77, "gamma": 83.37}, "sites": [["Bi", "2i", 0.3233, 0.277, 0.1983], ["O", "2i", 0.0395, 0.2036, 0.6019], ["O", "2i", 0.2576, 0.174, 0.658], ["F", "2i", 0.0099, 0.3883, 0.3317], ["F", "2i", 0.1109, 0.2958, 0.9616], ["F", "2i", 0.214, -0.007, 0.25], ["F", "2i", 0.4352, 0.5597, 0.1746], ["F", "2i", 0.3419, 0.8746, 0.8786], ["F", "2i", 0.4834, 0.7493, 0.5484]], "relaxed_in": "r²SCAN+rVV10", "starting_structure": "a calculated one from the Alexandria database"}, "values": {"magnetic_order": "antiferromagnetic", "kind_of_order_is_decided_in_this_method": false, "net_moment_μB_per_formula_unit": 0.0, "site_moments_μB": {"O2": [0.29, -0.29], "O1": [0.28, -0.28]}, "with_spin_orbit": {"sizes_of_spin_moments_μB": {"O": 0.28}}, "without_it_on_the_same_k_points": {"sizes_of_spin_moments_μB": {"O": 0.28}}, "list_of_orders": [{"order": "the ground state's order (spins opposed in all of the O1–O1 pairs at 3.11 Å, none of the O1–O2 pairs at 4.05 Å and all of the O2–O2 pairs at 5.77 Å)", "energy_meV_per_magnetic_atom": -0.7}, {"order": "spins opposed in all of the O1–O1 pairs at 3.11 Å, all of the O1–O2 pairs at 4.05 Å and none of the O2–O2 pairs at 5.77 Å", "energy_meV_per_magnetic_atom": -0.6}, {"order": "spins opposed in none of the O1–O1 pairs at 3.11 Å, all of the O1–O2 pairs at 4.05 Å and none of the O2–O2 pairs at 5.77 Å", "energy_meV_per_magnetic_atom": -0.1}, {"order": "parallel spins", "energy_meV_per_magnetic_atom": 0}]}, "ground_state": {"method": "r²SCAN+rVV10", "program": "dft", "energy_above_hull_meV_per_atom": 0}, "notes_on_the_results": {"notes": ["A second start reached a lower form with another magnetic state, so the kind of order isn't decided.", "By their coarse meshes of k-points, the list's energies can be several meV off.", "The crystal's relaxation moved far from the starting structure.", "Started from a learned potential's guess instead, DFT relaxes the crystal into another form, with space group P-1 and 14.21 Å³ per atom, which is 4 meV per atom lower. That form is ferromagnetic, with moments of up to 0.28 μB within atomic spheres.", "Spins are parallel out to 1.14 Å, and opposed in all of the O1–O1 pairs at 3.11 Å and in all of the O1–O2 pairs at 3.53 Å. The spins form alternating (010) layers, 2.4 to 4.0 Å apart.", "This is the lowest state found from 31 collinear starts. The list's distances and energies, per O, are from rougher runs with fewer k-points, on one structure close to the final one. With the two compared states relaxed and with the full k-points, this state lies 0.6 meV per O below parallel spins. The list leaves out further states, from 0.0 up.", "Where a spin is spread over several atoms, as here, the gap in r²SCAN+rVV10 was typically about half of HSE06's in our tests."]}}